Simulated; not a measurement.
{"material": "amorphous SiO₂/largely crystalline HfO₂ with an oxide layer of 75% Ta and 25% P", "family": "dipole layers between amorphous silica and largely crystalline hafnia", "design": {"dopant": "Ta", "codopant": "P", "share": 25}, "added_cations_1e14_per_cm2": {"P": 1.81, "Ta": 5.44}, "method": "Learned potentials made this structure. NEP89 quenched the two films, and PET-MAD relaxed them, and then, with every mass set to 25 u, melted the middle of the stack at 5000 K, held it at 3200 K for 4.5 ps, cooled it to 1400 K in 9 ps and then to 100 K, and relaxed it. r²SCAN at 500 eV (PAW, Γ point, dipole correction) then relaxed it for up to 12 steps, towards 0.12 eV/Å. Atoms tagged 0 stayed where the potentials put them, and those tagged 2 moved as one body. The undoped stacks' and crystalline oxides' values were calculated beforehand in the DFT code, with the same PAW files. A threshold shift is the vacuum step of a blank, which is the same stack with a layer of HfO₂, less this stack's. In trials with P alone, no chain of bonds joined the silica to the hafnia in 3 of 16 cells. The shift of such a cell is that of two separate faces with the oxide between them, and not of a bonded gate stack.", "check_against_measurements": "This method missed its check: for six elements, differences between mean shifts were 0.32 V off, where 0.25 was allowed and predicting no change gives 0.44. That supports a large change's direction, and not its size. The other quantities are unchecked.", "limits": "There is no silicon channel, gate metal or fixed charge, and the layer was put at the interface by hand. The potentials have no explicit long-range electrostatics. PET-MAD's energies favour large dipoles more than r²SCAN's do, so it probably exaggerates differences between layers. The slab's free faces can set its gap. The melt's height is fixed by an assumed volume for each oxide, which the added thickness mostly repeats.", "note": "This is one small glass. Its step scatters from glass to glass by 0.6 to 1.2 V, depending on the layer, so only the mean of many is a prediction. A state's shares are as the DFT code divides it among the atoms, and another division would give other shares.", "zero_of_the_shifts": "The blank only adds HfO₂ to HfO₂, which should shift nothing, yet its vacuum step lies 0.26 ± 0.05 V from that of the stack with no layer, for an unknown cause. So the zero of these shifts is unsure by about that much, and those from the blank were mostly more negative than the measured ones. This layer's mean shift is negative from the blank and positive from the stack with no layer, so the calculation doesn't show which way it moves a threshold.", "threshold_shift_of_all_cells_V": {"mean": -0.209, "standard_error": 0.077, "cells": 125, "mean_from_the_stack_with_no_layer": 0.042}, "r2SCAN": {"vacuum_step_hafnia_less_silica_eV": -1.577, "slab_gap_eV": 3.562, "highest_filled_state_shares": {"O": 0.94, "Si": 0.01, "Hf": 0.0, "Ta": 0.0, "P": 0.05}, "lowest_empty_state_shares": {"O": 0.52, "Si": 0.0, "Hf": 0.46, "Ta": 0.02, "P": 0.0}, "threshold_shift_V": 0.579, "largest_force_left_eV_per_angstrom": 0.103, "dopants": {"P": {"effective_coordination_number": 3.87, "oxygen_bond_angstrom": 1.538, "share_of_its_oxygens_on_Si": 0.25, "share_of_its_oxygens_on_Hf": 0.38}, "Ta": {"effective_coordination_number": 4.83, "oxygen_bond_angstrom": 1.915, "share_of_its_oxygens_on_Si": 0.09, "share_of_its_oxygens_on_Hf": 0.57}}, "Si_O_Si_bridges": 45, "oxygens_on_one_Si": 6, "O_O_bonds": 0}, "structure_from_the_learned_potentials": {"cell_angstrom": [10.5, 10.5, 30.0], "elements": "O O Si Si Si Si O Si O O O Si O O O O O O O O Si Si Si Si O O O O O O O Si O O O O O O Si O Si O O O Si Si Si Si O O Si Si Si O O O Si O O O O O O Si Si Si O O O O O O Hf O O O Hf O Hf O O Hf Hf O Hf O O O O Hf O Hf Hf O O O O O O O O O O O O O O O O Hf O O Hf Hf O Hf O O O O Hf Hf Hf O Hf Hf Hf Hf O O O O O O Hf O O O O Hf Hf O O Hf Ta O O P O O O O O O Ta O O O O O O O Ta O O Ta O O O Ta P Ta", "tags": "0100001111100111010100100100001000100110110110111110111110110001001100001121112222212221222111221122212121111112122221121212122112112221121121211111111111111111111111111111", "positions_angstrom": [[1.488, 1.186, 6.939], [3.552, 1.412, 9.893], [5.208, 3.607, 6.283], [2.001, 6.512, 8.504], [0.108, 1.765, 7.633], [2.524, 10.424, 6.713], [8.486, 2.751, 11.261], [7.441, 1.468, 11.609], [2.861, 3.236, 11.466], [4.724, 9.373, 13.772], [6.058, 2.292, 11.903], [10.142, 4.735, 7.933], [2.964, 9.984, 8.232], [9.553, 10.321, 10.525], [4.242, 9.388, 10.156], [8.85, 4.79, 14.882], [0.076, 7.246, 5.139], [2.288, 1.189, 18.681], [6.92, 10.474, 6.152], [7.153, 0.386, 10.391], [5.449, 0.636, 6.485], [6.545, 5.991, 6.425], [3.494, 4.704, 11.219], [3.738, 6.014, 6.148], [5.057, 3.62, 7.899], [6.514, 4.247, 10.301], [7.717, 6.801, 5.669], [5.443, 2.107, 5.806], [2.614, 6.814, 5.315], [1.752, 9.341, 5.781], [2.45, 7.351, 9.806], [5.653, 4.68, 8.963], [9.348, 0.839, 7.124], [1.266, 7.563, 7.508], [7.816, 0.482, 12.837], [9.539, 5.99, 7.113], [3.376, 6.123, 7.733], [10.073, 10.043, 13.577], [9.016, 4.277, 10.794], [9.103, 8.836, 6.254], [2.748, 8.762, 10.528], [0.361, 1.576, 9.208], [10.342, 3.314, 7.153], [1.456, 9.654, 10.124], [6.083, 3.926, 11.911], [9.23, 7.217, 6.069], [2.85, 1.66, 11.342], [8.493, 9.693, 13.619], [4.21, 5.01, 9.79], [9.111, 4.398, 9.162], [0.516, 0.429, 10.359], [4.172, 0.146, 9.11], [0.752, 5.649, 12.072], [6.911, 4.349, 13.238], [10.46, 7.044, 11.672], [8.357, 8.176, 12.962], [8.823, 7.258, 11.681], [7.96, 9.428, 8.349], [1.274, 1.22, 11.566], [8.179, 8.148, 10.468], [6.523, 4.466, 5.857], [3.907, 4.44, 5.72], [3.986, 0.092, 5.966], [8.174, 9.68, 9.936], [1.427, 7.761, 5.891], [8.323, 10.082, 6.922], [4.726, 4.722, 12.256], [2.312, 5.705, 11.63], [5.176, 6.732, 5.958], [1.083, 5.178, 8.544], [6.45, 5.825, 8.075], [5.37, 0.556, 8.105], [7.732, 0.842, 20.321], [4.984, 4.754, 15.436], [7.58, 4.131, 23.038], [7.997, 9.743, 15.154], [3.537, 8.267, 18.139], [7.762, 6.446, 19.633], [7.58, 7.912, 24.417], [0.585, 6.665, 22.836], [4.08, 4.137, 23.048], [5.83, 5.247, 23.322], [4.078, 7.915, 24.423], [9.368, 5.11, 21.219], [5.83, 0.003, 23.33], [0.58, 4.136, 23.048], [9.33, 1.366, 24.81], [10.102, 0.604, 19.017], [2.329, 1.371, 24.817], [4.08, 2.667, 24.441], [5.83, 1.368, 24.808], [0.466, 6.123, 20.743], [7.993, 8.067, 20.615], [4.037, 6.825, 19.572], [2.33, 9.063, 24.854], [2.33, 3.815, 24.861], [2.22, 10.461, 21.198], [3.535, 2.911, 20.551], [9.326, 3.811, 24.859], [0.583, 9.39, 23.038], [4.072, 1.418, 22.854], [2.409, 7.003, 16.919], [2.328, 6.62, 24.801], [7.769, 9.493, 19.294], [7.578, 1.413, 22.852], [0.4, 5.856, 18.802], [10.081, 0.532, 16.297], [5.703, 5.081, 21.209], [6.807, 8.452, 17.062], [4.046, 4.676, 20.023], [7.463, 1.142, 17.972], [4.068, 6.666, 22.837], [8.342, 9.869, 17.089], [0.582, 7.913, 24.422], [5.832, 9.059, 24.849], [2.33, 0.009, 23.335], [7.58, 9.386, 23.031], [2.153, 4.507, 15.618], [4.854, 1.407, 18.683], [4.078, 9.39, 23.038], [0.688, 0.774, 14.555], [0.58, 2.666, 24.442], [3.934, 1.014, 20.513], [9.331, 6.616, 24.789], [0.55, 9.836, 20.208], [9.33, 5.247, 23.321], [2.33, 5.253, 23.326], [4.31, 8.012, 21.134], [5.865, 0.541, 21.12], [5.833, 3.813, 24.86], [3.846, 9.787, 16.882], [2.337, 5.424, 21.114], [5.828, 6.619, 24.788], [0.582, 1.418, 22.855], [7.58, 2.664, 24.438], [10.146, 7.983, 20.609], [9.245, 10.34, 21.257], [9.329, 9.056, 24.847], [1.597, 8.596, 18.807], [7.468, 4.615, 20.37], [9.331, 0.003, 23.331], [10.464, 3.46, 16.943], [7.578, 6.66, 22.834], [0.509, 1.728, 17.613], [6.237, 2.543, 17.617], [4.84, 7.046, 16.859], [6.537, 6.898, 14.934], [3.473, 9.848, 13.193], [0.278, 2.668, 14.232], [8.098, 2.747, 20.125], [2.81, 8.804, 12.168], [0.691, 5.403, 13.639], [3.549, 4.484, 18.062], [3.66, 0.735, 12.407], [0.504, 7.158, 17.492], [6.119, 8.189, 21.295], [8.337, 5.688, 11.44], [9.69, 8.484, 17.493], [1.997, 1.517, 16.171], [2.336, 10.184, 14.185], [4.071, 9.428, 19.741], [0.026, 6.19, 16.079], [7.009, 4.904, 15.051], [7.095, 5.878, 16.964], [0.047, 4.388, 11.319], [3.547, 5.336, 16.425], [7.146, 3.346, 16.213], [6.033, 3.942, 18.909], [4.86, 2.123, 16.327], [3.549, 1.057, 17.187], [6.38, 7.136, 16.464], [0.187, 4.334, 15.157]]}, "structure_after_r2SCAN": {"cell_angstrom": [10.5, 10.5, 30.0], "elements": "O O Si Si Si Si O Si O O O Si O O O O O O O O Si Si Si Si O O O O O O O Si O O O O O O Si O Si O O O Si Si Si Si O O Si Si Si O O O Si O O O O O O Si Si Si O O O O O O Hf O O O Hf O Hf O O Hf Hf O Hf O O O O Hf O Hf Hf O O O O O O O O O O O O O O O O Hf O O Hf Hf O Hf O O O O Hf Hf Hf O Hf Hf Hf Hf O O O O O O Hf O O O O Hf Hf O O Hf Ta O O P O O O O O O Ta O O O O O O O Ta O O Ta O O O Ta P Ta", "tags": "0100001111100111010100100100001000100110110110111110111110110001001100001121112222212221222111221122212121111112122221121212122112112221121121211111111111111111111111111111", "positions_angstrom": [[1.488, 1.186, 6.939], [3.583, 1.403, 9.923], [5.208, 3.607, 6.283], [2.001, 6.512, 8.504], [0.108, 1.765, 7.633], [2.524, 10.424, 6.713], [8.556, 2.728, 11.248], [7.534, 1.43, 11.631], [3.047, 3.202, 11.593], [4.984, 9.319, 13.59], [6.138, 2.241, 11.902], [10.142, 4.735, 7.933], [2.964, 9.984, 8.232], [9.632, 10.29, 10.499], [4.29, 9.369, 10.121], [9.234, 4.472, 14.865], [0.076, 7.246, 5.139], [2.722, 0.899, 18.712], [6.92, 10.474, 6.152], [7.228, 0.322, 10.446], [5.449, 0.636, 6.485], [6.545, 5.991, 6.425], [3.626, 4.681, 11.28], [3.738, 6.014, 6.148], [5.057, 3.62, 7.899], [6.557, 4.206, 10.269], [7.717, 6.801, 5.669], [5.443, 2.107, 5.806], [2.614, 6.814, 5.315], [1.752, 9.341, 5.781], [2.45, 7.336, 9.808], [5.653, 4.68, 8.963], [9.348, 0.839, 7.124], [1.266, 7.563, 7.508], [7.979, 0.494, 12.881], [9.539, 5.99, 7.113], [3.376, 6.123, 7.733], [10.264, 10.043, 13.554], [9.108, 4.255, 10.814], [9.103, 8.836, 6.254], [2.818, 8.724, 10.526], [0.391, 1.569, 9.2], [10.342, 3.314, 7.153], [1.55, 9.674, 10.209], [6.212, 3.876, 11.891], [9.23, 7.217, 6.069], [2.908, 1.641, 11.384], [8.681, 9.692, 13.624], [4.251, 5.004, 9.817], [9.155, 4.392, 9.187], [0.58, 0.442, 10.363], [4.172, 0.146, 9.11], [0.88, 5.587, 12.111], [7.141, 4.202, 13.194], [10.573, 6.981, 11.751], [8.506, 8.196, 12.942], [8.944, 7.234, 11.685], [7.96, 9.428, 8.349], [1.313, 1.284, 11.548], [8.322, 8.1, 10.443], [6.523, 4.466, 5.857], [3.907, 4.44, 5.72], [3.986, 0.092, 5.966], [8.248, 9.642, 9.932], [1.427, 7.761, 5.891], [8.323, 10.082, 6.922], [4.901, 4.736, 12.275], [2.425, 5.67, 11.634], [5.176, 6.732, 5.958], [1.083, 5.178, 8.544], [6.45, 5.825, 8.075], [5.37, 0.556, 8.105], [8.43, 0.583, 20.291], [5.401, 4.484, 15.439], [8.247, 3.755, 23.039], [8.272, 9.676, 15.19], [4.096, 7.996, 18.151], [8.47, 6.208, 19.638], [8.248, 7.536, 24.418], [1.252, 6.289, 22.836], [4.747, 3.76, 23.048], [6.498, 4.871, 23.322], [4.745, 7.538, 24.423], [10.027, 4.778, 21.216], [6.498, -0.373, 23.33], [1.247, 3.76, 23.048], [9.997, 0.99, 24.81], [10.591, 0.428, 19.13], [2.996, 0.994, 24.818], [4.747, 2.29, 24.442], [6.497, 0.992, 24.808], [1.11, 5.82, 20.74], [8.67, 7.838, 20.638], [4.633, 6.498, 19.546], [2.997, 8.687, 24.854], [2.997, 3.439, 24.861], [2.868, 10.122, 21.207], [4.164, 2.583, 20.56], [9.994, 3.435, 24.86], [1.25, 9.014, 23.038], [4.74, 1.041, 22.855], [2.898, 6.77, 16.905], [2.996, 6.244, 24.801], [8.37, 9.214, 19.282], [8.246, 1.037, 22.853], [1.003, 5.62, 18.802], [10.462, 0.345, 16.36], [6.353, 4.772, 21.194], [7.35, 8.104, 17.091], [4.679, 4.336, 19.989], [7.966, 0.874, 18.008], [4.735, 6.29, 22.837], [8.793, 9.612, 17.096], [1.249, 7.537, 24.423], [6.499, 8.683, 24.85], [2.997, -0.367, 23.336], [8.247, 9.01, 23.032], [2.565, 4.336, 15.592], [5.336, 1.092, 18.672], [4.745, 9.014, 23.038], [0.999, 0.575, 14.604], [1.247, 2.29, 24.442], [4.605, 0.683, 20.553], [9.998, 6.24, 24.79], [1.186, 9.599, 20.181], [9.997, 4.87, 23.322], [2.997, 4.877, 23.327], [4.967, 7.634, 21.126], [6.544, 0.244, 21.087], [6.5, 3.436, 24.86], [4.309, 9.523, 16.895], [2.983, 5.102, 21.113], [6.495, 6.243, 24.788], [1.249, 1.042, 22.855], [8.247, 2.288, 24.438], [10.838, 7.702, 20.61], [9.855, 9.952, 21.263], [9.996, 8.68, 24.848], [2.173, 8.372, 18.796], [8.115, 4.374, 20.322], [9.999, -0.373, 23.331], [10.91, 3.249, 16.969], [8.245, 6.283, 22.834], [0.948, 1.523, 17.661], [6.7, 2.238, 17.617], [5.322, 6.772, 16.834], [7.034, 6.616, 14.95], [3.653, 9.71, 13.151], [0.742, 2.48, 14.252], [8.729, 2.505, 20.103], [2.962, 8.672, 12.154], [0.946, 5.278, 13.67], [4.024, 4.176, 18.055], [3.651, 0.648, 12.437], [1.021, 6.934, 17.495], [6.774, 7.848, 21.294], [8.43, 5.67, 11.449], [10.262, 8.322, 17.459], [2.399, 1.263, 16.205], [2.577, 9.888, 14.248], [4.699, 9.092, 19.766], [0.408, 5.952, 16.143], [7.398, 4.593, 15.026], [7.522, 5.528, 16.978], [0.135, 4.352, 11.352], [3.988, 5.078, 16.439], [7.551, 3.008, 16.161], [6.572, 3.639, 18.911], [5.266, 1.868, 16.366], [3.96, 0.787, 17.203], [6.871, 6.815, 16.479], [0.6, 4.132, 15.175]]}, "run_times": ["melt and quench of 2 cells with the learned potential PET-MAD, 64 runs (172 atoms): 3,131 to 8,071 s each on 4 vCPUs (AMD EPYC).", "r²SCAN relaxation, 128 runs (172 atoms): 114 to 1,486 s each on 16 vCPUs (AMD EPYC, Intel Xeon).", "HSE06 single point, 4 runs (172 atoms): 612 to 1,026 s each on 16 vCPUs (AMD EPYC, Intel Xeon)."]}